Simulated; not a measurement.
{"formula": "TiOCl", "space_group": "Pmmn", "property": "dielectric response", "method": {"name": "r²SCAN+U+rVV10 (U = 1.4 eV on Ti) finite displacements for the vibrations and the Born charges, by forces and Berry phases, and HSE06 perturbation theory for the electronic permittivity, at 0 K, in its magnetic order and averaged over that order's domains", "program": "dft", "known_error": "In our tests of this method on magnetic insulators in which HSE06 gave a value, most of them with a U, the electronic permittivity was typically 5% from the measured one (12 crystals, whose mean errors reached 10%), and the static one typically 7% (15, many measured at room temperature, whose mean errors reached 21%), but no tested crystal was made of layers or chains."}, "notes": ["Perturbation theory here doesn't take r²SCAN with spin, so the electronic permittivity is HSE06's, on the same structure.", "The indices and the reflectance, at normal incidence, hold well below the gap and above the vibrations, and the polarisability is by Clausius and Mossotti's relation. A single permittivity is a mean over directions, and the single index and the reflectance follow from the mean electronic permittivity. The principal indices are listed lowest first, and the birefringence is their spread.", "Tensors have x along a and y in the plane of a and b, and a Born tensor is that of the atom at its site's listed position, with a row for each direction of the field.", "The listed frequencies are harmonic, at Γ and transverse, with each degenerate set given once. Stability away from Γ wasn't calculated.", "The remaining notes are on the crystal's structure and ground state.", "r²SCAN+U+rVV10 can choose the wrong magnetic order, or give one to a crystal that really has none.", "A U can give moments to a compound with one d electron that really has none, as it does the metal SrVO₃, and VO₂, whose ions really pair."], "caution": "Some of these results are doubtful; see the notes after them.", "values": {"static_permittivity": 10.8, "electronic_permittivity": 3.75, "ionic_permittivity": 7.03, "refractive_index": 1.94, "principal_refractive_indices": [1.82, 1.984, 1.999], "birefringence": 0.178, "reflectance_below_the_gap": 0.102, "electronic_polarisability_Å3_per_formula_unit": 5.86, "static_permittivity_tensor": [[10.9, 0, 0], [0, 17.0, 0], [0, 0, 4.45]], "electronic_permittivity_tensor": [[3.99, 0, 0], [0, 3.93, 0], [0, 0, 3.31]], "born_charges_e": [{"site": "Ti", "mean": 3.57, "tensor": [[3.48, 0, 0], [0, 4.97, 0], [0, 0, 2.28]]}, {"site": "O", "mean": -2.6, "tensor": [[-2.02, 0, 0], [0, -4.47, 0], [0, 0, -1.31]]}, {"site": "Cl", "mean": -0.98, "tensor": [[-1.46, 0, 0], [0, -0.5, 0], [0, 0, -0.97]]}], "infrared_active_frequencies_cm-1": [94, 258, 281, 325, 426, 488], "permittivity_that_each_adds": [1.3, 0.0, 2.3, 0.1, 3.05, 0.28], "other_optical_frequencies_cm-1": [91, 143, 201, 218, 291, 351, 420, 424, 598], "highest_polar_longitudinal_frequency_cm-1": 781}, "structure": {"origin_choice": 2, "cell": {"a": 3.414, "b": 3.774, "c": 7.973}, "sites": [["Ti", "2a", 0.25, 0.25, 0.1204], ["O", "2b", 0.25, 0.75, 0.0549], ["Cl", "2b", 0.25, 0.75, 0.6654]], "relaxed_in": "r²SCAN+U+rVV10 (U = 1.4 eV on Ti)", "starting_structure": "a measured one from the Crystallography Open Database"}, "ground_state": {"method": "r²SCAN+U+rVV10", "program": "dft", "energy_above_hull_meV_per_atom": 0, "magnetic_order": "antiferromagnetic"}, "notes_on_the_results": {"notes": ["Light that passes straight through the layers has indices of 1.984 and 1.999, which differ by 0.015.", "For a field straight across the layers the static permittivity is 4.45. Of the 7.03 that the ions add to the mean permittivity, 3.05 comes from the vibration at 426 cm⁻¹ (kinetic energy 78% O and 22% Ti), 2.30 from that at 281 cm⁻¹ (46% O, 44% Ti and 10% Cl) and 1.30 from that at 94 cm⁻¹ (64% Cl and 30% Ti). The polar vibrations' mean frequency, weighted by what each adds and taken over inverse squares, is 190 cm⁻¹.", "The lowest optical vibration's kinetic energy is 100% Cl, and the highest one's 97% O.", "Where the gap without exact exchange is narrow or closed, as it is here, HSE06's electronic permittivity can be far off.", "The structure's symmetry forbids piezoelectricity.", "For comparison, the crystal was relaxed again and calculated wholly in PBEsol, with a U of 4 eV on Ti, without dispersion forces. Its volume there is 7.7% larger. Its gap on the k-mesh is then 2.42 eV. That gives a mean electronic permittivity of 3.64 and a static one of 9.08, with the lowest vibration at 73 cm⁻¹. That relaxation, and any run in PBEsol with phonons or Berry phases, count in this record's times, but not in its values."]}, "run_times": {"this_property": ["r²SCAN+U+rVV10 finite-difference Γ-point phonons with their ground state (12 atoms, 96 k-points, spin-polarised): 8.4 min on 16 vCPUs (Intel Xeon).", "r²SCAN+U+rVV10 single point with Berry-phase polarisation, 19 runs (12 atoms, 300 k-points, spin-polarised): 15 s to 1.9 min each on 16 vCPUs (Intel Xeon), summing to 17 min.", "HSE06 single point (12 atoms, 48 k-points, spin-polarised): 7.7 min on 16 vCPUs (Intel Xeon).", "HSE06 DFPT permittivity and Born charges with their ground state (12 atoms, 48 k-points, further k-points of its own for the field's response, spin-polarised): 7.5 min on 32 vCPUs (Intel Xeon).", "PBEsol+U single point, 4 runs (12 atoms, spin-polarised): from 9 s (54 k-points) to 12 s (24 k-points, light settings) on 4 vCPUs (Intel Xeon), summing to 42 s.", "PBEsol+U search for the lowest filling of the orbitals, 2 runs (12 atoms, 18 k-points, spin-polarised, light settings): 7 to 43 s each on 4 vCPUs (Intel Xeon).", "PBEsol+U relaxation, 3 runs (12 atoms, spin-polarised): from 11 s (48 k-points, 2 steps) to 1.7 min (54 k-points, 10 steps) on 16 vCPUs (Intel Xeon), summing to 2.0 min.", "PBEsol+U single point with band energies, 2 runs (12 atoms, 168 k-points, spin-polarised): 14 s (bands at 109 k-points) and 32 s (bands at 50 k-points) on 16 vCPUs (Intel Xeon).", "PBEsol+U DFPT Γ-point phonons, permittivity and Born charges with their ground state (12 atoms, 72 k-points, further k-points of its own for the field's response, spin-polarised): 91 s on 16 vCPUs (Intel Xeon).", "Together these used 14 vCPU-hours."]}}